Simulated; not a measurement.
{"formula": "Ba3MgGe2", "space_group": "Ibam", "property": "elastic stiffness", "method": {"name": "r²SCAN, from the stresses under strains of about 1% with the atoms relaxed, at 0 K", "program": "dft", "known_error": "In our tests of r²SCAN on semiconductors and insulators without moments, the bulk modulus was typically 6% from the measured one (167 crystals), and the shear modulus 4%, mostly too high (57). The strained cells have tetrahedra with Blöchl's correction."}, "notes": ["The constants are the independent ones, in Voigt's notation, with x along a and y in the plane of a and b.", "The first three moduli are a polycrystal's, as Hill's means of Reuss's and Voigt's bounds, and they give the sound speeds and the Debye temperature. The hydrostatic bulk modulus is a single crystal's, in the limit of zero pressure. The minimum conductivity is Cahill's estimate of what vibrations alone would carry in the same solid fully disordered, at high temperature, and isn't the crystal's.", "An elastically stable crystal can still have unstable vibrations."], "caution": "The crystal's structure or ground state is in some doubt; see the notes after the results.", "values": {"bulk_modulus_GPa": 25.8, "shear_modulus_GPa": 15.4, "young_modulus_GPa": 38.4, "poisson_ratio": 0.25, "elastically_stable": true, "elastic_constants_GPa": {"C11": 40.4, "C12": 21.8, "C13": 8.1, "C22": 45.9, "C23": 22.2, "C33": 46.7, "C44": 13.5, "C55": 19.9, "C66": 20.4}, "density_g_per_cm3": 4.57, "hydrostatic_bulk_modulus_GPa": 25.3, "bulk_modulus_bounds_GPa": [25.3, 26.4], "shear_modulus_bounds_GPa": [14.6, 16.2], "universal_anisotropy_index": 0.59, "bulk_over_shear_modulus": 1.68, "young_moduli_along_x_y_z_GPa": [29.9, 27.1, 35.8], "linear_compressibilities_along_x_y_z_per_TPa": [18.7, 5.32, 15.6], "longitudinal_sound_speed_km_per_s": 3.18, "transverse_sound_speed_km_per_s": 1.83, "mean_sound_speed_km_per_s": 2.04, "debye_temperature_K": 185, "minimum_lattice_thermal_conductivity_W_per_m_K": 0.35}, "structure": {"cell": {"a": 7.838, "b": 15.394, "c": 7.002}, "sites": [["Ba", "4a", 0, 0, 0.25], ["Ba", "8j", 0.1869, 0.3193, 0], ["Mg", "4b", 0.5, 0, 0.25], ["Ge", "8j", 0.2081, 0.6077, 0]], "relaxed_in": "r²SCAN", "starting_structure": "a calculated one from the Alexandria database"}, "ground_state": {"method": "r²SCAN", "program": "dft", "energy_above_hull_meV_per_atom": 74, "magnetic_order": "none"}, "notes_on_the_results": {"notes": ["The remaining notes are on the crystal's structure and ground state.", "In r²SCAN, a gap as narrow as this crystal's is often half the real one, or less."]}, "run_times": {"this_property": ["r²SCAN relaxation in a fixed cell for the elastic constants, 6 runs (12 atoms, 10×10×10 k-mesh): from 58 s (3 steps) to 77 s (4 steps) on 16 vCPUs (AMD EPYC), summing to 6.8 min."]}}